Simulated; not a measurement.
{"formula": "CeZnGa", "space_group": "P6_3/mmc", "property": "altermagnetism and spin splitting", "method": {"name": "r²SCAN", "program": "dft", "known_error": "Its classing of a given order agreed with a second analysis for all 137 antiferromagnets in our tests, so it is as sure as the calculated order and structure."}, "notes": ["The remaining notes are on the crystal's structure and ground state.", "A real form can lie above another if it is made at high pressure or temperature. DFT can also misrank two forms, as r²SCAN puts rutile above anatase, and hcp Co above bcc.", "r²SCAN leaves the 4f electron of trivalent Ce at the Fermi level, which can make an insulator a metal. A partly filled 4f shell has several states in r²SCAN, and a calculation can end in one that is up to 0.1 eV per atom above the lowest.", "r²SCAN can give a metal moments that are too large, or that the real one lacks, and can choose the wrong order."], "caution": "The crystal's structure or ground state is in some doubt; see the notes after the results.", "values": {"is_altermagnet": false, "largest_spin_moment_within_a_sphere_μB": 1.04}, "structure": {"cell": {"a": 4.476, "c": 7.66}, "sites": [["Ce", "2a", 0, 0, 0], ["Zn", "2c", "1/3", "2/3", 0.25], ["Ga", "2d", "1/3", "2/3", 0.75]], "relaxed_in": "r²SCAN", "starting_structure": "a calculated one from the Materials Project"}, "ground_state": {"method": "r²SCAN", "program": "dft", "energy_above_hull_meV_per_atom": 18, "magnetic_order": "antiferromagnetic"}, "notes_on_the_results": {"notes": ["In the calculated order, spins are parallel out to 3.83 Å, and opposed in 2/3 of the Ce–Ce pairs at 4.48 Å and in 2/3 at 5.89 Å. The real crystal's pattern can be another.", "It isn't an altermagnet, since a translation takes one spin's atoms to the other's, which makes the two spins' bands the same at every k-point. None of the orders that were searched is one.", "The remaining notes are on the crystal's structure and ground state.", "The crystal lies 18 meV per atom above another structure of this formula, one built by analogy with a form of ErZnGa, in space group P6_3mc."]}}